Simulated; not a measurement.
{"material": "amorphous SiO₂/largely crystalline HfO₂ with an oxide layer of 75% Mg and 25% Zr", "family": "dipole layers between amorphous silica and largely crystalline hafnia", "design": {"dopant": "Zr", "codopant": "Mg", "share": 75}, "added_cations_1e14_per_cm2": {"Mg": 5.44, "Zr": 1.81}, "method": "Learned potentials made this structure. NEP89 quenched the two films, and PET-MAD relaxed them, and then, with every mass set to 25 u, melted the middle of the stack at 5000 K, held it at 3200 K for 4.5 ps, cooled it to 1400 K in 9 ps and then to 100 K, and relaxed it. r²SCAN at 500 eV (PAW, Γ point, dipole correction) then relaxed it for up to 12 steps, towards 0.12 eV/Å. Atoms tagged 0 stayed where the potentials put them, and those tagged 2 moved as one body. The undoped stacks' and crystalline oxides' values were calculated beforehand in the DFT code, with the same PAW files. A threshold shift is the vacuum step of a blank, which is the same stack with a layer of HfO₂, less this stack's.", "check_against_measurements": "This method missed its check: for six elements, differences between mean shifts were 0.32 V off, where 0.25 was allowed and predicting no change gives 0.44. That supports a large change's direction, and not its size. The other quantities are unchecked. No measured shift was compared for Zr.", "limits": "There is no silicon channel, gate metal or fixed charge, and the layer was put at the interface by hand. The potentials have no explicit long-range electrostatics. PET-MAD's energies favour large dipoles more than r²SCAN's do, so it probably exaggerates differences between layers. The slab's free faces can set its gap. The melt's height is fixed by an assumed volume for each oxide, which the added thickness mostly repeats.", "note": "This is one small glass. Its step scatters from glass to glass by 0.6 to 1.2 V, depending on the layer, so only the mean of many is a prediction. A state's shares are as the DFT code divides it among the atoms, and another division would give other shares.", "zero_of_the_shifts": "The blank only adds HfO₂ to HfO₂, which should shift nothing, yet its vacuum step lies 0.26 ± 0.05 V from that of the stack with no layer, for an unknown cause. So the zero of these shifts is unsure by about that much, and those from the blank were mostly more negative than the measured ones. This layer's mean shift is negative from the blank and positive from the stack with no layer, so the calculation doesn't show which way it moves a threshold.", "threshold_shift_of_all_cells_V": {"mean": -0.155, "standard_error": 0.074, "cells": 128, "mean_from_the_stack_with_no_layer": 0.11}, "r2SCAN": {"vacuum_step_hafnia_less_silica_eV": -2.482, "slab_gap_eV": 2.996, "highest_filled_state_shares": {"O": 0.94, "Si": 0.04, "Hf": 0.0, "Zr": 0.0, "Mg": 0.02}, "lowest_empty_state_shares": {"O": 0.43, "Si": 0.0, "Hf": 0.52, "Zr": 0.0, "Mg": 0.04}, "threshold_shift_V": 0.893, "largest_force_left_eV_per_angstrom": 0.115, "dopants": {"Mg": {"effective_coordination_number": 4.34, "oxygen_bond_angstrom": 2.027, "share_of_its_oxygens_on_Si": 0.42, "share_of_its_oxygens_on_Hf": 0.79}, "Zr": {"effective_coordination_number": 5.24, "oxygen_bond_angstrom": 2.096, "share_of_its_oxygens_on_Si": 0.55, "share_of_its_oxygens_on_Hf": 0.55}}, "Si_O_Si_bridges": 39, "oxygens_on_one_Si": 18, "O_O_bonds": 0}, "structure_from_the_learned_potentials": {"cell_angstrom": [10.5, 10.5, 28.0], "elements": "O Si O O Si O O O O O O O Si Si O O Si Si O O Si O O O O O O Si Si O Si Si O Si Si Si O Si O O O Si Si O O O O O Si Si O O Si Si O O O O O O Si O O O O Si O O O O Si O O O O Hf O O Hf O O O O O O O Hf O O O O O O Hf O O O O Hf O O O Hf Hf O O Hf Hf O O O O O O O O Hf O Hf O Hf Hf O Hf O Hf O Hf O Hf Hf O Hf O O Hf O Hf Hf O O Hf O Hf Zr Mg O Mg Mg O O O O O O O Mg O Zr Mg O Mg", "tags": "111010100010011100000100100111111011000101011111000100100001010010110010122222112211112221212122112212111122211111121222122221212111212122211211111111111111111111", "positions_angstrom": [[3.6, 2.682, 10.045], [2.963, 2.051, 15.985], [9.764, 10.379, 11.242], [10.174, 3.996, 5.075], [4.657, 2.029, 11.076], [6.128, 1.006, 5.552], [4.51, 5.098, 9.976], [4.032, 7.667, 8.176], [0.287, 7.834, 7.39], [8.171, 8.088, 7.74], [5.3, 3.022, 12.194], [9.475, 1.37, 5.466], [5.433, 10.312, 6.447], [3.277, 4.164, 9.469], [9.902, 8.403, 9.662], [7.91, 1.305, 12.255], [9.619, 8.668, 8.14], [2.504, 10.096, 6.708], [2.319, 4.42, 5.453], [2.261, 8.677, 5.906], [0.765, 8.012, 5.846], [6.677, 6.772, 9.76], [1.303, 0.606, 6.335], [10.314, 9.224, 5.235], [4.679, 6.982, 11.72], [5.412, 8.695, 6.129], [7.575, 3.194, 5.376], [0.551, 5.614, 14.829], [4.354, 9.695, 11.792], [7.045, 0.791, 18.296], [5.561, 6.082, 10.74], [8.964, 1.294, 11.006], [9.913, 4.156, 9.662], [4.936, 7.294, 6.872], [6.045, 4.219, 12.998], [0.28, 3.932, 10.953], [6.409, 2.52, 7.679], [6.594, 1.3, 8.74], [6.242, 6.45, 7.319], [2.749, 3.606, 15.581], [8.523, 5.543, 8.298], [9.686, 8.779, 11.197], [10.264, 0.127, 6.119], [8.129, 1.301, 9.543], [1.846, 5.808, 13.807], [3.212, 9.015, 12.801], [1.819, 4.341, 10.34], [5.812, 9.367, 12.481], [9.132, 2.937, 5.783], [0.816, 5.0, 5.707], [6.099, 10.469, 7.93], [2.196, 7.761, 10.101], [6.217, 2.586, 6.054], [9.75, 4.507, 8.172], [2.768, 0.85, 14.976], [9.269, 3.171, 7.387], [0.504, 5.069, 7.305], [4.152, 6.164, 5.995], [0.719, 6.55, 5.142], [4.254, 9.358, 10.231], [3.755, 4.588, 6.226], [10.198, 2.402, 11.289], [2.544, 9.824, 8.3], [3.454, 4.271, 7.79], [8.285, 8.076, 11.66], [7.463, 6.754, 8.312], [6.594, 5.25, 11.815], [5.742, 1.424, 10.078], [3.888, 0.28, 6.306], [4.923, 3.544, 5.727], [3.187, 8.608, 9.226], [9.679, 10.195, 7.582], [9.539, 9.346, 17.063], [2.775, 2.485, 20.905], [0.049, 2.477, 21.1], [4.179, 7.727, 21.396], [2.807, 0.728, 22.856], [8.059, 0.729, 22.857], [8.314, 3.105, 15.508], [1.353, 5.901, 16.244], [0.043, 5.974, 21.104], [8.053, 4.228, 22.871], [9.435, 0.656, 19.226], [6.937, 6.429, 16.898], [8.236, 9.286, 14.37], [4.024, 6.046, 17.103], [9.426, 4.224, 21.396], [2.803, 4.226, 22.866], [0.368, 0.722, 22.915], [1.773, 4.119, 18.52], [2.766, 5.971, 20.908], [7.374, 3.464, 17.157], [8.016, 5.972, 20.91], [8.227, 6.242, 18.6], [8.026, 2.488, 20.91], [0.05, 9.472, 21.097], [5.34, 10.439, 14.769], [4.085, 7.693, 19.169], [1.517, 2.476, 22.488], [8.056, 7.725, 22.861], [1.405, 7.114, 18.642], [5.614, 7.732, 22.925], [9.003, 6.535, 12.668], [8.358, 2.47, 18.62], [1.465, 9.626, 18.075], [8.98, 4.349, 19.191], [4.179, 4.228, 21.395], [6.768, 2.48, 22.492], [5.296, 9.476, 21.104], [6.914, 9.076, 16.808], [6.864, 7.803, 18.988], [10.222, 4.213, 15.155], [9.42, 7.868, 19.332], [4.208, 4.2, 19.295], [4.456, 7.512, 14.948], [0.364, 7.725, 22.92], [8.155, 7.707, 15.624], [5.619, 0.728, 22.918], [9.431, 7.723, 21.393], [5.612, 4.228, 22.924], [8.115, 9.491, 18.606], [4.185, 0.73, 21.392], [2.804, 7.725, 22.863], [6.763, 5.977, 22.496], [5.3, 2.48, 21.103], [5.844, 0.5, 16.621], [5.292, 5.98, 21.109], [5.388, 7.642, 17.499], [2.774, 9.475, 20.907], [2.868, 5.79, 18.756], [0.644, 7.953, 16.976], [9.693, 2.308, 17.067], [1.516, 9.472, 22.488], [4.393, 9.47, 17.017], [8.025, 9.475, 20.908], [3.184, 2.568, 18.793], [0.362, 4.224, 22.922], [9.436, 0.724, 21.39], [6.766, 9.477, 22.49], [3.943, 0.8, 19.326], [9.406, 6.728, 17.034], [1.512, 5.972, 22.492], [7.422, 6.777, 14.009], [7.068, 0.084, 13.597], [3.42, 9.391, 14.834], [2.13, 7.422, 11.961], [10.199, 4.986, 12.062], [0.221, 0.581, 17.539], [0.819, 3.704, 16.844], [0.153, 7.854, 12.142], [9.929, 6.778, 14.513], [4.36, 1.972, 16.898], [7.383, 1.33, 15.345], [1.86, 1.866, 17.24], [1.777, 8.555, 15.499], [7.297, 3.818, 13.944], [3.356, 9.592, 18.683], [4.924, 4.962, 13.933], [3.48, 5.616, 15.117], [1.004, 8.7, 19.633], [4.074, 0.803, 11.949], [5.674, 7.421, 13.314]]}, "structure_after_r2SCAN": {"cell_angstrom": [10.5, 10.5, 28.0], "elements": "O Si O O Si O O O O O O O Si Si O O Si Si O O Si O O O O O O Si Si O Si Si O Si Si Si O Si O O O Si Si O O O O O Si Si O O Si Si O O O O O O Si O O O O Si O O O O Si O O O O Hf O O Hf O O O O O O O Hf O O O O O O Hf O O O O Hf O O O Hf Hf O O Hf Hf O O O O O O O O Hf O Hf O Hf Hf O Hf O Hf O Hf O Hf Hf O Hf O O Hf O Hf Hf O O Hf O Hf Zr Mg O Mg Mg O O O O O O O Mg O Zr Mg O Mg", "tags": "111010100010011100000100100111111011000101011111000100100001010010110010122222112211112221212122112212111122211111121222122221212111212122211211111111111111111111", "positions_angstrom": [[3.727, 2.732, 10.038], [3.281, 2.277, 15.818], [9.597, 10.34, 11.342], [10.174, 3.996, 5.075], [4.74, 2.079, 11.092], [6.128, 1.006, 5.552], [4.511, 5.172, 9.983], [4.032, 7.667, 8.176], [0.287, 7.834, 7.39], [8.171, 8.088, 7.74], [5.386, 3.032, 12.246], [9.475, 1.37, 5.466], [5.433, 10.312, 6.447], [3.336, 4.188, 9.444], [9.979, 8.479, 9.65], [7.99, 1.587, 12.13], [9.619, 8.668, 8.14], [2.504, 10.096, 6.708], [2.319, 4.42, 5.453], [2.261, 8.677, 5.906], [0.765, 8.012, 5.846], [6.676, 6.832, 9.737], [1.303, 0.606, 6.335], [10.314, 9.224, 5.235], [4.839, 7.024, 11.775], [5.412, 8.695, 6.129], [7.575, 3.194, 5.376], [0.839, 5.764, 14.693], [4.486, 9.764, 11.701], [7.382, 1.0, 18.143], [5.616, 6.106, 10.724], [9.014, 1.326, 10.885], [9.927, 4.288, 9.697], [4.936, 7.294, 6.872], [6.216, 4.249, 12.936], [0.386, 3.879, 10.876], [6.409, 2.52, 7.679], [6.594, 1.3, 8.74], [6.242, 6.45, 7.319], [3.039, 3.83, 15.417], [8.523, 5.543, 8.298], [9.686, 8.742, 11.182], [10.264, 0.127, 6.119], [8.168, 1.278, 9.452], [2.112, 6.03, 13.658], [3.416, 9.064, 12.766], [1.878, 4.306, 10.268], [5.996, 9.524, 12.331], [9.132, 2.937, 5.783], [0.816, 5.0, 5.707], [6.099, 10.469, 7.93], [2.277, 7.808, 10.16], [6.217, 2.586, 6.054], [9.75, 4.507, 8.172], [3.038, 1.022, 14.879], [9.269, 3.171, 7.387], [0.504, 5.069, 7.305], [4.152, 6.164, 5.995], [0.719, 6.55, 5.142], [4.344, 9.393, 10.16], [3.755, 4.588, 6.226], [10.36, 2.31, 11.057], [2.544, 9.824, 8.3], [3.454, 4.271, 7.79], [8.346, 7.884, 11.565], [7.463, 6.754, 8.312], [6.694, 5.222, 11.699], [5.835, 1.438, 10.127], [3.888, 0.28, 6.306], [4.923, 3.544, 5.727], [3.221, 8.628, 9.216], [9.679, 10.195, 7.582], [9.897, 9.594, 16.856], [3.126, 2.747, 20.716], [0.4, 2.738, 20.911], [4.53, 7.988, 21.206], [3.158, 0.99, 22.667], [8.41, 0.99, 22.668], [8.64, 3.228, 15.33], [1.631, 6.046, 16.109], [0.394, 6.235, 20.915], [8.404, 4.489, 22.682], [9.794, 0.902, 19.048], [7.242, 6.599, 16.792], [8.403, 9.327, 14.109], [4.321, 6.265, 16.937], [9.777, 4.485, 21.207], [3.154, 4.487, 22.677], [0.719, 0.984, 22.726], [2.114, 4.354, 18.39], [3.118, 6.233, 20.719], [7.656, 3.566, 16.951], [8.367, 6.233, 20.721], [8.54, 6.482, 18.444], [8.377, 2.749, 20.721], [0.401, 9.733, 20.907], [5.624, 10.736, 14.599], [4.426, 7.942, 18.975], [1.868, 2.738, 22.299], [8.407, 7.986, 22.672], [1.73, 7.356, 18.463], [5.966, 7.993, 22.736], [9.209, 6.445, 12.6], [8.687, 2.685, 18.442], [1.813, 9.864, 17.87], [9.294, 4.582, 18.998], [4.53, 4.489, 21.206], [7.119, 2.741, 22.303], [5.647, 9.738, 20.914], [7.249, 9.29, 16.61], [7.207, 8.07, 18.803], [10.522, 4.361, 15.001], [9.78, 8.143, 19.151], [4.571, 4.464, 19.109], [4.941, 7.749, 14.897], [0.716, 7.986, 22.731], [8.435, 7.82, 15.446], [5.97, 0.989, 22.729], [9.782, 7.984, 21.203], [5.963, 4.489, 22.735], [8.458, 9.716, 18.395], [4.536, 0.991, 21.202], [3.155, 7.986, 22.674], [7.114, 6.238, 22.306], [5.651, 2.742, 20.914], [6.206, 0.736, 16.449], [5.643, 6.241, 20.92], [5.696, 7.866, 17.277], [3.124, 9.737, 20.718], [3.183, 6.033, 18.586], [0.958, 8.173, 16.804], [10.024, 2.521, 16.906], [1.867, 9.734, 22.299], [4.742, 9.731, 16.849], [8.376, 9.736, 20.719], [3.558, 2.828, 18.599], [0.713, 4.485, 22.733], [9.787, 0.986, 21.201], [7.117, 9.738, 22.301], [4.296, 1.056, 19.144], [9.711, 6.966, 16.9], [1.863, 6.233, 22.303], [7.686, 6.748, 13.954], [7.301, 0.238, 13.419], [3.772, 9.6, 14.724], [2.259, 7.469, 12.011], [10.391, 4.848, 12.101], [0.566, 0.814, 17.351], [1.14, 3.929, 16.715], [0.222, 7.858, 12.088], [10.189, 6.897, 14.408], [4.702, 2.21, 16.698], [7.784, 1.418, 15.178], [2.203, 2.115, 17.104], [2.21, 8.605, 15.37], [7.533, 3.888, 13.811], [3.698, 9.847, 18.5], [5.182, 5.044, 13.915], [3.776, 5.873, 14.976], [1.317, 8.962, 19.427], [4.107, 0.844, 11.911], [6.064, 7.611, 13.152]]}, "run_times": ["melt and quench of 2 cells with the learned potential PET-MAD, 64 runs (162 atoms): 2,016 to 4,498 s each on 4 vCPUs (AMD EPYC, Intel Xeon).", "r²SCAN relaxation, 128 runs (162 atoms): 100 to 1,011 s each on 16 vCPUs (AMD EPYC, Intel Xeon).", "HSE06 single point, 4 runs (162 atoms): 415 to 846 s each on 16 vCPUs (AMD EPYC, Intel Xeon)."]}